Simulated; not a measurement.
{"formula": "ZrTi6Pb4", "space_group": "R-3m", "property": "relaxed structure and formation energy", "method": {"name": "r²SCAN", "program": "dft", "known_error": "On alloys and other crystals with few anions or none in our tests, it missed measured formation enthalpies by 0.05 eV per atom and volumes by 1.5% on average. Its competing phases and elements may have used any of our builds. Put on one zero, their energies agreed within 0.13 meV per atom in nine of ten, but about one magnetic run in fifty ended in another state."}, "notes": ["A learned potential took the relaxation's first steps, and DFT finished it. No distortion of lower symmetry was looked for, except any that an order of spins or orbitals brings, so the crystal may be unstable against one.", "The values with spin–orbit coupling rest on a further run, with no atom moved and the spins started along c. All the others leave it out.", "The hull is built from a list of measured and predicted phases of these elements, in the same method. Most of those were relaxed by a learned potential and then loosely by DFT, which in a few left the potential's cell as it was.", "In our tests the cohesive energies of 22 transition metals missed by 0.4 eV per atom on average, and a compound carries its elements' errors in proportion.", "Without spin–orbit coupling, which lowers free atoms of Tl, Pb, Bi and Po, the cohesive energy is too high.", "The states at the Fermi level are averaged over about 0.1 eV.", "A label such as Pb1 counts that element's sites, in the structure's order.", "The formation energy is relative to ω-Zr (lower in r²SCAN than its usual form), ω-Ti (lower in r²SCAN than its usual form) and fcc Pb.", "Our list of phases has no other structure of this formula, so none was compared.", "r²SCAN can give a metal moments that are too large, or that the real one lacks, and can choose the wrong order."], "caution": "Some of these results are doubtful; see the notes after them.", "values": {"formation_energy_eV_per_atom": -0.207, "energy_above_hull_meV_per_atom": 0, "cohesive_energy_eV_per_atom": 4.3, "band_gap_eV": 0.0, "states_at_fermi_level_per_eV_per_atom": 0.56, "unenhanced_sommerfeld_coefficient_mJ_per_K2_per_mol_of_atoms": 1.33, "density_g_per_cm3": 8.96, "volume_Å3_per_atom": 20.34, "magnetic_order": "antiferromagnetic", "kind_of_order_is_decided_in_this_method": true, "net_moment_μB_per_formula_unit": 0.0, "formation_energy_with_spin_orbit_eV_per_atom": -0.217, "band_gap_with_spin_orbit_eV": 0.0, "states_at_fermi_level_with_spin_orbit_per_eV_per_atom": 0.58, "dimensions_of_bonding": 3, "is_polar": false, "nearest_neighbours_Å": {"Ti–Ti": 2.78, "Zr–Pb": 2.89, "Ti–Pb": 2.91}, "neighbours": {"Zr": "8 Pb (2 at 2.89 and 6 at 3.36 Å, the nearest two 180° apart)", "Ti": "6 Ti (2 at 2.78, 2 at 3.04 and 2 at 3.22 Å) and 5 Pb (1 at 2.91, 1 at 2.94 and 3 at 2.95 Å)", "Pb1": "1 Zr at 2.89 Å and 9 Ti (3 at 2.91 and 6 at 2.95 Å)", "Pb2": "6 Ti (3 at 2.94 and 3 at 2.95 Å), 3 Zr at 3.36 Å and 3 Pb at 3.36 Å"}, "shortest_distances_of_other_pairs_Å": {"Zr–Ti": 3.78}, "lowest_mixture_of_other_formulas": [{"formula": "ZrTi6Pb6", "space_group": "P6/mmm", "share_of_atoms": 0.537, "formation_energy_eV_per_atom": -0.208, "structure_is_by_analogy": true}, {"formula": "Ti3Pb", "space_group": "P6_3/mmc", "share_of_atoms": 0.265, "formation_energy_eV_per_atom": -0.139, "structure_is_from": "the Materials Project"}, {"formula": "ZrTi2Pb", "space_group": "Cmcm", "share_of_atoms": 0.198, "formation_energy_eV_per_atom": -0.249, "structure_is_by_analogy": true}], "energy_above_that_mixture_meV_per_atom": -10}, "structure": {"cell": {"a": 5.822, "c": 22.87}, "sites": [["Zr", "3a", 0, 0, 0], ["Ti", "18h", 0.159, 0.841, 0.439], ["Pb", "6c", 0, 0, 0.1263], ["Pb", "6c", 0, 0, 0.3315]], "relaxed_in": "r²SCAN", "before_relaxation": {"source": "a calculated one from the Open Quantum Materials Database", "space_group": "R-3m", "cell": {"a": 5.764, "c": 22.966}, "sites": [["Zr", "3a", 0, 0, 0], ["Ti", "18h", 0.1596, 0.8404, 0.4399], ["Pb", "6c", 0, 0, 0.1253], ["Pb", "6c", 0, 0, 0.3313]]}}, "notes_on_the_results": {"notes": ["The relaxed crystal is itself among the listed phases, one from OQMD.", "In its magnetic order, a distortion strains the crystal by up to 0.5% and shifts atoms by up to 0.03 Å, which is averaged out in the structure that is given."]}, "run_times": {"relaxation_and_ground_state": ["The learned potential PET-MAD, first guess at the structure, which DFT may not use (11 atoms): 14 s on 4 vCPUs (Intel Xeon).", "r²SCAN single point, 5 runs (11 atoms): from 15 s (49 k-points, spin-polarised) to 48 s (196 k-points, spin-polarised, light settings) on 4 vCPUs (Intel Xeon), summing to 2.5 min.", "r²SCAN single point, 16 runs (spin-polarised): from 17 s (22 atoms, 98 k-points, light settings) to 2.5 min (22 atoms, 250 k-points) on 16 vCPUs, summing to 11 min.", "r²SCAN relaxation, 3 runs (spin-polarised): from 23 s (11 atoms, 196 k-points, 5 steps) to 2.1 min (22 atoms, 96 k-points, 5 steps) on 16 vCPUs (Intel Xeon), summing to 3.4 min.", "r²SCAN single point with band energies (22 atoms, 250 k-points, bands at 180 k-points, spin-polarised): 4.6 min on 16 vCPUs (Intel Xeon).", "r²SCAN single point with density of states (22 atoms, 50 k-points, 400-point k-mesh for the density of states, spin-polarised): 60 s on 16 vCPUs (Intel Xeon).", "r²SCAN+SOC single point with density of states (22 atoms, 50 k-points, 400-point k-mesh for the density of states): 3.8 min on 16 vCPUs (Intel Xeon).", "Together these used 6.5 vCPU-hours."]}}